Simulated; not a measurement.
{"formula": "IrSe2", "space_group": "Pnma", "property": "relaxed structure and ground state", "method": {"name": "optB86b-vdW", "program": "VASP 6.6.1", "in_general": "The crystal is relaxed with density functional theory in VASP, a plane-wave PAW code, using optB86b-vdW, a nonlocal van der Waals functional, with spin. DFT starts from a learned potential's guess (PET-MAD or PET-OMat) where that lies near the starting structure, and from the starting structure too where the guess goes far. A few collinear magnetic orders are tried wherever a moment survives, and the relaxation keeps the starting symmetry unless such an order lowers it. All this is at 0 K, for perfectly ordered crystals, without zero-point energy, spin–orbit coupling or a Hubbard U. VASP gives the energies, forces and stresses, and our own optimiser moves the atoms and the cell, with the stress corrected for the finite cutoff."}, "values": {"volume_Å3_per_atom": 19.92, "density_g_per_cm3": 9.73, "formation_energy_eV_per_atom": -0.32, "band_gap_eV": 0.0, "magnetic_order": "none"}, "structure": {"cell": {"a": 21.127, "b": 3.78, "c": 5.986}, "sites": [["Ir", "4c", 0.0763, 0.25, 0.071], ["Ir", "4c", 0.3053, 0.25, 0.0607], ["Se", "4c", 0.1212, 0.25, 0.4543], ["Se", "4c", 0.2614, 0.25, 0.6849], ["Se", "4c", 0.3618, 0.25, 0.4285], ["Se", "4c", 0.4915, 0.25, 0.7271]], "relaxed_in": "optB86b-vdW", "starting_structure": "a measured one from the Crystallography Open Database", "before_relaxation": {"space_group": "Pnma", "cell": {"a": 20.94, "b": 3.74, "c": 5.93}, "sites": [["Ir", "4c", 0.076, 0.25, 0.073], ["Ir", "4c", 0.304, 0.25, 0.058], ["Se", "4c", 0.121, 0.25, 0.455], ["Se", "4c", 0.263, 0.25, 0.676], ["Se", "4c", 0.363, 0.25, 0.426], ["Se", "4c", 0.493, 0.25, 0.73]]}}, "measured": ["Measured at an unlisted temperature: a = 20.940 Å, b = 3.740 Å and c = 5.930 Å (Wyckoff, Crystal Structures, volume 1, 1963; COD 9009096). The relaxed volume is 2.9% larger. In the measured cell, the relaxed fractional coordinates put every atom within 0.07 Å of its measured place."], "notes_on_the_results": {"notes": ["Relaxed IrSe₂: space group Pnma, 24 atoms in the primitive cell, 19.92 Å³ per atom, 9.73 g/cm³", "Neighbours: Ir1 has 6 Se at 2.45 to 2.55 Å [IrSe₆ octahedron, angles 82 to 101°]. Ir2 has 6 Se at 2.43 to 2.53 Å [IrSe₆ octahedron, angles 82 to 100°]. Se1 has 3 Ir (1 at 2.48 and 2 at 2.53 Å). Se2 has 3 Ir (1 at 2.43 and 2 at 2.47 Å) and 1 Se at 2.62 Å. Se3 has 3 Ir (2 at 2.45 and 1 at 2.50 Å) and 1 Se at 2.62 Å. Se4 has 3 Ir (1 at 2.53 and 2 at 2.55 Å). The shortest Ir–Ir distance is 3.78 Å.", "Formation energy: −0.320 eV per atom, from fcc Ir (space group Fm-3m) and trigonal Se (space group P3_121).", "Magnetism: no moments. No lower state came from starting with parallel spins.", "Band gap (optB86b-vdW): none, or under 0.05 eV, as the valence and conduction bands touch or nearly do. They are at most 0.04 eV apart, and the search goes no further. The density of states at the Fermi level, averaged over about 0.1 eV, is 0.07 per eV per atom."]}, "run_times": {"this_calculation": ["VASP, optB86b-vdW single point, 5 runs (24 atoms): from 92 s (48 k-points, light settings) to 5.2 min (96 k-points) on 32 vCPUs, summing to 18 min.", "The learned potential PET-OMat, finite-difference Hessian to precondition DFT's relaxation (24 atoms): 11 s on 4 vCPUs (Intel Xeon).", "VASP, optB86b-vdW relaxation (24 atoms, 20 k-points, 4 steps): 7.8 min on 32 vCPUs (AMD EPYC).", "VASP, optB86b-vdW single point with band energies (24 atoms, 96 k-points, bands at 289 k-points): 18 min on 32 vCPUs (AMD EPYC).", "Together these used 23 vCPU-hours."]}}